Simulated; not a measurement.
{"material": "Cd(0001) on N-ended Ti₃AlN(001) (antiperovskite structure)", "family": "metal films on conducting carbides and nitrides", "design": {"metal": "Cd(0001)", "substrate": "Ti3AlN(001):N"}, "interface": "Cd(0001) on N-ended Ti₃AlN(001) (antiperovskite structure)", "metal_structure": "hcp", "model": "A clean film on a clean face, at 0 K. It is strained to a common cell with at least six of its atoms to a layer, and never to a smaller one or a multiple of that, even where the two lattices match, so it usually meets the face at many different sites. The work of adhesion is the work to part them, or twice the metal's surface energy if that is less. The contact angle follows from it by the Young–Dupré equation.", "method": "r²SCAN+rVV10 with PAW at 450 eV, in the DFT code. The learned potential PET-MAD searched for the face's reconstruction and the film's placing, and DFT relaxed the lowest that it found, with the ceramic's lower half held and the film's outer layers rigid. There is no dipole correction. Each material's crystal and surface energy, and an insulator's band edges, were calculated once beforehand, and aren't among this design's timed runs.", "check_against_measurements": {"summary": "The work of adhesion was compared with published wetting, mostly read at second hand (Samsonov 1980, Xiao 1996, Nicholas 1998, Frage 2002, and others). Nearly all is of liquid drops, whose works were divided by 0.78, the median ratio of the liquids' measured tensions to the calculated surface energies. Only six pairs on these crystals were scored, too few for a verdict. Changes between Ag, Cu, Co and Ni on TiN were 0.89 J/m² off, against 1.68 for predicting none. The one change of substrate was 2.7 J/m² off, against a single doubtful angle for Co on ZrN, so the least change is supported only for a change of metal. On TiN and TiC, Ag, Cu, Co and Sn came out 0.5 to 1.2 J/m² too high. Pairs that reacted in the laboratory or were disputed were left out, though some are allowed here, such as Co on TiC. The angle was not scored, and the height is unchecked. Those six are all on the rock salt structure. Two that were found later, Cu on Mo₂C and Ag on Ti₂SnC, were missed by 0.1 and 0.2 J/m². The second was calculated to wet fully, so its value is just twice silver's surface energy. The other structures are unchecked, as are films of Sb, Bi and compounds.", "properties": {"work of adhesion": {"bar": "missed, with an error in a change of 1.30 J/m² where at most 0.45 was allowed, on 4 independent changes where 8 were needed", "least_change_taken_as_resolved": "1.5 J/m²"}}}, "warnings": ["This face's ending names its highest atoms, or an ionic crystal's highest cation, which needn't make up its whole outer plane."], "caution": "Some of these results are doubtful; see the notes after them.", "work_of_adhesion_J_per_m2": 0.92, "work_to_part_J_per_m2": 1.32, "work_to_part_before_sides_relax_J_per_m2": 2.16, "work_to_part_by_PET_MAD_J_per_m2": 1.21, "given_back_as_sides_relax_J_per_m2": {"film": 0.49, "ceramic": 0.35}, "contact_angle_degrees": 0, "metal_surface_energy_J_per_m2": 0.46, "ceramic_surface_energy_mean_of_both_faces_J_per_m2": 2.02, "first_layer_above_highest_ceramic_atom_angstrom": 2.45, "first_layer_to_nearest_ceramic_atom": {"Cd–Ti": {"least_angstrom": 2.84, "mean_angstrom": 3.13, "film_atoms": 16, "film_atoms_near_the_least": 11, "near_means_within_angstrom": 0.35}, "Cd–Al": {"least_angstrom": 4.1, "mean_angstrom": 5.01, "film_atoms": 16, "film_atoms_near_the_least": 6, "near_means_within_angstrom": 0.35}, "Cd–N": {"least_angstrom": 2.53, "mean_angstrom": 3.2, "film_atoms": 16, "film_atoms_near_the_least": 6, "near_means_within_angstrom": 0.35}}, "in_the_top_angstrom_of_a_cell_of_the_bare_face": "1 N and 2 Ti", "area_angstrom2": 117.9, "film_principal_strains": [-0.0122, -0.0224], "angle_as_laid_between_film_shortest_in_plane_bond_and_face_shortest_repeat_degrees": 15.3, "k_mesh": [5, 2, 1], "crystals": ["Ti₃AlN is indexed in Pm-3m, with a = 4.105 Å, as DFT relaxed it. It started from the Materials Project's entry mp-10675, which PET-MAD relaxed first."], "structure_relaxed_by_PET_MAD": {"cell_angstrom": [[4.105, 4.105, 0.0], [-16.419, 12.314, 0.0], [0.0, 0.0, 28.817]], "elements": ["Ti", "Ti", "Ti", "Ti", "Ti", "Ti", "Ti", "Al", "Al", "Al", "Al", "Al", "Al", "Al", "Ti", "Ti", "Ti", "Ti", "Ti", "Ti", "Ti", "Ti", "Ti", "Ti", "Ti", "Ti", "Ti", "Ti", "N", "N", "N", "N", "N", "N", "N", "Ti", "Ti", "Ti", "Ti", "Ti", "Ti", "Ti", "Al", "Al", "Al", "Al", "Al", "Al", "Al", "Ti", "Ti", "Ti", "Ti", "Ti", "Ti", "Ti", "Ti", "Ti", "Ti", "Ti", "Ti", "Ti", "Ti", "N", "N", "N", "N", "N", "N", "N", "Cd", "Cd", "Cd", "Cd", "Cd", "Cd", "Cd", "Cd", "Cd", "Cd", "Cd", "Cd", "Cd", "Cd", "Cd", "Cd", "Cd", "Cd", "Cd", "Cd", "Cd", "Cd", "Cd", "Cd", "Cd", "Cd", "Cd", "Cd", "Cd", "Cd", "Cd", "Cd", "Cd", "Cd", "Cd", "Cd", "Cd", "Cd", "Cd", "Cd", "Cd", "Cd", "Cd", "Cd", "Cd", "Cd", "Cd", "Cd", "Cd", "Cd", "Cd", "Cd", "Cd", "Cd", "Cd", "Cd", "Cd", "Cd", "Cd", "Cd", "Cd", "Cd", "Cd", "Cd"], "positions_angstrom": [[-10.262, 14.367, 5.5], [-6.157, 10.262, 5.5], [-10.262, 10.262, 5.5], [-2.052, 6.157, 5.5], [-6.157, 6.157, 5.5], [2.052, 2.053, 5.5], [-2.052, 2.053, 5.5], [-12.314, 12.315, 5.521], [-8.209, 8.21, 5.521], [-8.209, 12.315, 5.521], [-4.104, 4.105, 5.521], [-4.104, 8.21, 5.521], [0.0, 0.001, 5.521], [0.0, 4.105, 5.521], [-10.262, 12.314, 7.528], [-6.157, 8.209, 7.528], [-10.262, 8.209, 7.528], [-2.052, 4.105, 7.528], [-2.052, 8.209, 7.528], [-14.366, 12.314, 7.528], [2.052, 4.105, 7.528], [-12.314, 14.366, 7.528], [-8.209, 10.262, 7.528], [-12.314, 10.262, 7.528], [-4.105, 6.157, 7.528], [-8.209, 6.157, 7.528], [-0.0, 2.052, 7.528], [0.0, 6.157, 7.528], [-10.262, 14.366, 7.528], [-6.157, 10.262, 7.528], [-10.262, 10.262, 7.528], [-2.052, 6.157, 7.528], [-6.157, 6.157, 7.528], [2.052, 2.052, 7.528], [-2.052, 2.052, 7.528], [-10.231, 14.344, 9.589], [-6.129, 10.246, 9.6], [-10.252, 10.264, 9.592], [-2.075, 6.188, 9.566], [-6.195, 6.19, 9.601], [2.053, 2.055, 9.587], [-2.043, 2.046, 9.596], [-12.298, 12.308, 9.675], [-8.201, 8.213, 9.684], [-8.19, 12.307, 9.676], [-4.122, 4.128, 9.656], [-4.116, 8.227, 9.672], [0.001, 0.005, 9.676], [-0.004, 4.112, 9.658], [-10.21, 12.294, 11.832], [-6.151, 8.216, 11.866], [-10.23, 8.199, 11.789], [-2.097, 4.153, 11.669], [-2.074, 8.235, 11.743], [-14.342, 12.302, 11.736], [2.017, 4.138, 11.768], [-12.291, 14.345, 11.736], [-8.182, 10.245, 11.792], [-12.276, 10.236, 11.828], [-4.124, 6.167, 11.717], [-8.206, 6.157, 11.886], [-0.031, 2.082, 11.767], [-0.042, 6.209, 11.666], [-10.227, 14.349, 11.685], [-6.141, 10.263, 11.698], [-10.227, 10.247, 11.687], [-2.083, 6.198, 11.647], [-6.161, 6.171, 11.718], [-14.382, 14.393, 11.688], [-2.081, 2.087, 11.732], [-12.251, 12.272, 13.998], [-10.141, 14.269, 14.364], [-12.221, 16.325, 13.873], [-14.423, 16.494, 15.731], [-10.091, 18.3, 14.148], [-12.395, 18.527, 15.732], [-14.843, 18.947, 14.285], [-17.616, 19.722, 14.606], [-20.463, 20.426, 14.002], [-12.566, 20.781, 13.909], [-15.529, 21.747, 14.586], [-18.543, 22.587, 14.497], [-22.425, 22.457, 14.5], [-24.52, 24.554, 14.033], [-20.546, 24.679, 14.058], [-22.606, 26.748, 14.399], [-8.994, 13.138, 17.694], [-6.951, 15.194, 17.719], [-9.722, 15.93, 16.825], [-12.443, 16.569, 17.924], [-11.795, 13.857, 16.838], [-10.416, 18.643, 17.943], [-13.536, 19.83, 17.947], [-16.342, 20.566, 17.416], [-19.16, 21.317, 17.576], [-15.594, 17.776, 17.945], [-18.38, 18.49, 17.296], [-17.101, 23.425, 17.041], [-19.922, 24.093, 17.339], [-22.685, 24.763, 16.669], [-22.019, 22.079, 17.809], [-20.621, 26.839, 16.703], [-10.583, 12.733, 20.531], [-8.531, 14.785, 20.531], [-11.353, 15.555, 20.531], [-14.175, 16.324, 20.531], [-9.3, 17.607, 20.531], [-12.122, 18.377, 20.531], [-14.944, 19.146, 20.531], [-17.766, 19.916, 20.531], [-20.588, 20.686, 20.531], [-12.892, 21.199, 20.531], [-15.714, 21.968, 20.531], [-18.536, 22.738, 20.531], [-21.358, 23.508, 20.531], [-24.18, 24.277, 20.531], [-19.306, 25.56, 20.531], [-22.128, 26.33, 20.531], [-8.958, 13.16, 23.317], [-6.906, 15.213, 23.317], [-9.728, 15.982, 23.317], [-12.55, 16.752, 23.317], [-11.78, 13.93, 23.317], [-10.498, 18.804, 23.317], [-13.32, 19.574, 23.317], [-16.142, 20.344, 23.317], [-18.964, 21.113, 23.317], [-15.372, 17.522, 23.317], [-18.194, 18.291, 23.317], [-16.911, 23.166, 23.317], [-19.733, 23.935, 23.317], [-22.555, 24.705, 23.317], [-21.786, 21.883, 23.317], [-20.503, 26.757, 23.317]]}, "structure_relaxed_by_DFT": {"cell_angstrom": [[4.105, 4.105, 0.0], [-16.419, 12.314, 0.0], [0.0, 0.0, 28.817]], "elements": ["Ti", "Ti", "Ti", "Ti", "Ti", "Ti", "Ti", "Al", "Al", "Al", "Al", "Al", "Al", "Al", "Ti", "Ti", "Ti", "Ti", "Ti", "Ti", "Ti", "Ti", "Ti", "Ti", "Ti", "Ti", "Ti", "Ti", "N", "N", "N", "N", "N", "N", "N", "Ti", "Ti", "Ti", "Ti", "Ti", "Ti", "Ti", "Al", "Al", "Al", "Al", "Al", "Al", "Al", "Ti", "Ti", "Ti", "Ti", "Ti", "Ti", "Ti", "Ti", "Ti", "Ti", "Ti", "Ti", "Ti", "Ti", "N", "N", "N", "N", "N", "N", "N", "Cd", "Cd", "Cd", "Cd", "Cd", "Cd", "Cd", "Cd", "Cd", "Cd", "Cd", "Cd", "Cd", "Cd", "Cd", "Cd", "Cd", "Cd", "Cd", "Cd", "Cd", "Cd", "Cd", "Cd", "Cd", "Cd", "Cd", "Cd", "Cd", "Cd", "Cd", "Cd", "Cd", "Cd", "Cd", "Cd", "Cd", "Cd", "Cd", "Cd", "Cd", "Cd", "Cd", "Cd", "Cd", "Cd", "Cd", "Cd", "Cd", "Cd", "Cd", "Cd", "Cd", "Cd", "Cd", "Cd", "Cd", "Cd", "Cd", "Cd", "Cd", "Cd", "Cd", "Cd"], "positions_angstrom": [[-10.262, 14.367, 5.5], [-6.157, 10.262, 5.5], [-10.262, 10.262, 5.5], [-2.052, 6.157, 5.5], [-6.157, 6.157, 5.5], [2.052, 2.053, 5.5], [-2.052, 2.053, 5.5], [-12.314, 12.315, 5.521], [-8.209, 8.21, 5.521], [-8.209, 12.315, 5.521], [-4.104, 4.105, 5.521], [-4.104, 8.21, 5.521], [0.0, 0.001, 5.521], [0.0, 4.105, 5.521], [-10.262, 12.314, 7.528], [-6.157, 8.209, 7.528], [-10.262, 8.209, 7.528], [-2.052, 4.105, 7.528], [-2.052, 8.209, 7.528], [-14.366, 12.314, 7.528], [2.052, 4.105, 7.528], [-12.314, 14.366, 7.528], [-8.209, 10.262, 7.528], [-12.314, 10.262, 7.528], [-4.105, 6.157, 7.528], [-8.209, 6.157, 7.528], [0.0, 2.052, 7.528], [0.0, 6.157, 7.528], [-10.262, 14.366, 7.528], [-6.157, 10.262, 7.528], [-10.262, 10.262, 7.528], [-2.052, 6.157, 7.528], [-6.157, 6.157, 7.528], [2.052, 2.052, 7.528], [-2.052, 2.052, 7.528], [-10.247, 14.351, 9.566], [-6.108, 10.214, 9.58], [-10.264, 10.267, 9.567], [-2.065, 6.172, 9.543], [-6.219, 6.223, 9.575], [2.032, 2.074, 9.581], [-1.997, 1.998, 9.587], [-12.3, 12.302, 9.61], [-8.205, 8.207, 9.611], [-8.191, 12.297, 9.604], [-4.114, 4.116, 9.577], [-4.11, 8.216, 9.608], [0.006, -0.005, 9.633], [-0.006, 4.113, 9.621], [-10.218, 12.276, 11.74], [-6.136, 8.205, 11.828], [-10.225, 8.182, 11.641], [-2.102, 4.14, 11.538], [-2.06, 8.218, 11.567], [-14.301, 12.284, 11.664], [2.016, 4.134, 11.722], [-12.278, 14.316, 11.666], [-8.176, 10.236, 11.642], [-12.273, 10.21, 11.736], [-4.107, 6.162, 11.569], [-8.199, 6.147, 11.829], [-0.029, 2.079, 11.723], [-0.031, 6.219, 11.54], [-10.217, 14.326, 11.658], [-6.134, 10.245, 11.696], [-10.222, 10.226, 11.673], [-2.079, 6.188, 11.673], [-6.153, 6.158, 11.696], [-14.374, 14.377, 11.692], [-2.08, 2.083, 11.761], [-12.168, 12.156, 13.89], [-10.135, 14.222, 14.331], [-12.142, 16.26, 13.728], [-14.442, 16.533, 15.314], [-9.922, 18.15, 14.177], [-12.409, 18.561, 15.311], [-14.97, 19.094, 14.246], [-17.691, 19.755, 14.52], [-20.428, 20.444, 13.86], [-12.728, 20.953, 13.835], [-15.613, 21.826, 14.548], [-18.502, 22.621, 14.394], [-22.437, 22.443, 14.365], [-24.527, 24.543, 13.858], [-20.527, 24.64, 13.913], [-22.537, 26.662, 14.245], [-8.931, 13.076, 17.399], [-6.898, 15.145, 17.427], [-9.682, 15.899, 16.803], [-12.485, 16.628, 17.5], [-11.757, 13.822, 16.856], [-10.461, 18.707, 17.537], [-13.507, 19.742, 17.57], [-16.331, 20.496, 17.241], [-19.174, 21.281, 17.194], [-15.562, 17.684, 17.575], [-18.384, 18.449, 17.27], [-17.108, 23.352, 17.112], [-19.943, 24.097, 17.33], [-22.64, 24.715, 16.464], [-21.982, 22.031, 17.472], [-20.575, 26.783, 16.466], [-10.627, 12.749, 20.1], [-8.575, 14.801, 20.1], [-11.397, 15.571, 20.1], [-14.219, 16.341, 20.1], [-9.345, 17.623, 20.1], [-12.167, 18.393, 20.1], [-14.989, 19.163, 20.1], [-17.811, 19.932, 20.1], [-20.633, 20.702, 20.1], [-12.936, 21.215, 20.1], [-15.758, 21.985, 20.1], [-18.58, 22.754, 20.1], [-21.402, 23.524, 20.1], [-24.224, 24.294, 20.1], [-19.35, 25.576, 20.1], [-22.172, 26.346, 20.1], [-9.003, 13.177, 22.885], [-6.95, 15.229, 22.885], [-9.772, 15.999, 22.885], [-12.594, 16.768, 22.885], [-11.825, 13.946, 22.885], [-10.542, 18.82, 22.885], [-13.364, 19.59, 22.885], [-16.186, 20.36, 22.885], [-19.008, 21.129, 22.885], [-15.416, 17.538, 22.885], [-18.238, 18.308, 22.885], [-16.956, 23.182, 22.885], [-19.778, 23.951, 22.885], [-22.6, 24.721, 22.885], [-21.83, 21.899, 22.885], [-20.547, 26.773, 22.885]]}, "work_of_adhesion_is_capped": "The calculated work to part is larger than the metal's own work of cohesion, so the work of adhesion is the latter. The work to part is the interface's, and a margin of under about 0.1 J/m² doesn't settle which would break first.", "notes_on_the_results": {"warnings": ["The first layer's atoms have moved sideways against one another by 0.8 Å in rms, so that layer has turned or rearranged under the rest of the film, and the results are for that structure. In PET-MAD this placing takes 1.21 J/m² to part, against a median of 1.18 for all 16."]}, "run_times": ["search of a film's placings with PET-MAD (134 atoms): 136 s on 16 vCPUs (AMD EPYC).", "r²SCAN+rVV10 relaxation of a slab, 6 runs (64 to 134 atoms): 65 to 3,678 s each on 16 vCPUs (AMD EPYC, Intel Xeon)."]}